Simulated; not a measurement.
{"formula": "RbTl(SH)2", "space_group": "I4/m", "property": "electric field gradients and quadrupole couplings", "method": {"name": "r²SCAN", "program": "dft", "known_error": "In our tests on 74 crystals, 83 quadrupole couplings of various elements lay typically 10% from the measured ones, and within 25% four times in five, though small ones can be far off."}, "notes": ["The gradients are for atoms at rest. Vzz is the tensor's principal value of largest size. A coupling is the size of eQVzz/h, for the isotope's tabulated quadrupole moment Q (Stone, IAEA, INDC(NDS)-0833, 2021).", "Spin–orbit coupling is left out, which can move the gradients at and beside Tl. In our tests it moved some heavy elements' by next to nothing, and Bi's in Bi₂Se₃ by over half.", "We haven't compared a gradient at Tl with measurement, so the known error doesn't cover it.", "Our tests had no ²H.", "The remaining notes are on the crystal's structure and ground state.", "The gap in r²SCAN is typically 20 to 30% too narrow, by our tests.", "With spin–orbit coupling a gap in r²SCAN is usually too narrow, so it needn't be nearer the real one than the gap without."], "values": {"sites": {"Rb": {"Vzz_1e21_V_per_m2": -1.26, "asymmetry": 0.0, "Vzz_axis": "along c", "isotope": "87Rb", "quadrupole_coupling_size_MHz": 4.06, "highest_NQR_line_MHz": 2.03}, "Tl": {"Vzz_1e21_V_per_m2": -1.36, "asymmetry": 0.0}, "H": {"Vzz_1e21_V_per_m2": 2.06, "asymmetry": 0.01, "isotope": "2H", "quadrupole_coupling_size_MHz": 0.142, "highest_NQR_line_MHz": 0.107}, "S": {"Vzz_1e21_V_per_m2": 16.3, "asymmetry": 0.02, "isotope": "33S", "quadrupole_coupling_size_MHz": 27.3, "highest_NQR_line_MHz": 13.7}}}, "structure": {"cell": {"a": 7.714, "c": 8.996}, "sites": [["Rb", "4d", 0, 0.5, 0.25], ["Tl", "4e", 0, 0, 0.2062], ["H", "8h", 0.2474, 0.3929, 0], ["S", "8h", 0.2175, 0.746, 0]], "relaxed_in": "r²SCAN", "starting_structure": "a calculated one, made by putting other elements into a structure from the Materials Project or the Crystallography Open Database and relaxing it with the learned potential PET-OMat"}, "ground_state": {"method": "r²SCAN", "program": "dft", "energy_above_hull_meV_per_atom": 4, "magnetic_order": "none"}, "run_times": {"this_property": ["r²SCAN single point with electric field gradients (12 atoms, 192 k-points): 16 s on 4 vCPUs (Intel Xeon)."]}}